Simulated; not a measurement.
{"material": "Cu₁₁Sb₃", "family": "compounds of solder joints and wire bonds", "design": {"compound": "Cu11Sb3", "pad": "Cu", "solder": "Sb"}, "formula": "Cu11Sb3", "started_from": "a structure of the plain compound from a list of calculated crystals, which a learned potential may have relaxed", "space_group_of_that_start": "Amm2", "method": "r²SCAN, at 0 K, with the cell and atoms relaxed and without spin–orbit coupling", "check_against_measurements": {"summary": "For plain compounds the change of volume passed its check against diffraction, where differences between two missed by 1.6 percentage points (root mean square, 106 crystals), or 2.1 for those of Fe and Co (19). Differences in the heat missed calorimetry's by 11 kJ for each mole of atoms on 44 crystals, and by 9 on 8 of Fe and Co. Young's modulus was compared with measurements on 15, one of them calculated in another structure, while Fe₃Al, tried later, gave no value. The energy above rivals is unchecked.", "properties": {"change of volume": {"bar": "met", "least_change_taken_as_resolved": "2.2 percentage points"}, "heat of reaction": {"bar": "missed, with an error in a change of 11 kJ for each mole of atoms, against a bar of 8 and 27 for predicting no change", "least_change_taken_as_resolved": "11.1 kJ/mol of atoms"}, "Young's modulus": {"bar": "missed, with an error in a ratio of a factor of 1.33, against a bar of 1.22 and 1.58 for predicting no change", "least_change_taken_as_resolved": "34%"}}}, "warnings": "The compound is in the lowest of the ordered structures that were tried, which isn't always the one that is known, and it may form only when hot or under pressure. Most measured compounds of Cu, Ni, Fe and Co give out more heat than is calculated, so a positive heat needn't mean that one doesn't form. The rivals are the elements and a list of binary compounds, calculated in the same way, with no solid solutions or ternary compounds. Phonons aren't tested.", "volume_change_on_forming_from_the_solid_elements_percent": -11.33, "heat_of_formation_kJ_per_mole_of_atoms": 8.2, "energy_above_its_rivals_kJ_per_mole_of_atoms": 8.2, "rivals_lowest_mixture_by_shares_of_the_atoms": {"Cu": 0.786, "Sb": 0.214}, "largest_move_of_an_atom_on_relaxing_angstrom": 0.02, "largest_strain_of_the_cells_shape_percent": 0.8, "passes_the_test_of_stability": true, "test_of_stability": "On relaxing, no atom moves by over 0.6 Å and the cell's shape strains by at most 12%. The crystal also lies at most 5 kJ for each mole of atoms above its rivals, or, if the compound without additives already lies above its own rivals, at most 5 kJ more than that.", "volume_cubic_angstrom_per_atom": 13.974, "density_g_per_cm3": 9.033, "structure_before_relaxing": {"cell_angstrom": [[4.3214, 0.0, 0.0], [0.0, 9.6271, 2.411], [0.0, -9.6271, 2.411]], "symbols": ["Cu", "Cu", "Cu", "Cu", "Cu", "Cu", "Cu", "Cu", "Cu", "Cu", "Cu", "Sb", "Sb", "Sb"], "fractional_positions": [[0.0, 0.8035, 0.8035], [0.0, 0.27707, 0.42296], [0.0, 0.42296, 0.27707], [0.0, 0.12563, 0.55352], [0.0, 0.55352, 0.12563], [0.5, 0.58109, 0.7277], [0.5, 0.7277, 0.58109], [0.5, 0.43286, 0.87269], [0.5, 0.87269, 0.43286], [0.5, 0.04969, 0.3452], [0.5, 0.3452, 0.04969], [0.5, 0.16548, 0.16548], [0.0, 0.69549, 0.98712], [0.0, 0.98712, 0.69549]]}, "structure_after_relaxing": {"cell_angstrom": [[4.252, 0.0, 0.0], [-0.0, 9.5651, 2.4052], [0.0, -9.5651, 2.4052]], "symbols": ["Cu", "Cu", "Cu", "Cu", "Cu", "Cu", "Cu", "Cu", "Cu", "Cu", "Cu", "Sb", "Sb", "Sb"], "fractional_positions": [[0.0, 0.79881, 0.79881], [-0.0, 0.27779, 0.42532], [0.0, 0.42532, 0.27779], [-0.0, 0.12681, 0.55459], [0.0, 0.55459, 0.12681], [0.5, 0.57912, 0.72504], [0.5, 0.72504, 0.57912], [0.5, 0.43114, 0.87158], [0.5, 0.87158, 0.43114], [0.5, 0.05273, 0.34832], [0.5, 0.34832, 0.05273], [0.5, 0.16681, 0.16681], [0.0, 0.69452, 0.98743], [0.0, 0.98743, 0.69452]]}, "hill_moduli_GPa": {"young": 102.7, "bulk": 119.0, "shear": 37.8}, "elastic_constants_in_the_relaxed_structures_axes_GPa": [[190.4, 99.5, 106.3, -0.0, -0.0, 0.0], [99.5, 162.8, 92.3, -0.0, -0.0, 0.0], [106.3, 92.3, 137.2, 0.0, 0.0, 0.0], [-0.0, -0.0, 0.0, 28.2, 0.0, -0.0], [-0.0, -0.0, 0.0, 0.0, 53.3, -0.0], [0.0, 0.0, 0.0, -0.0, -0.0, 53.2]], "elasticity": "Voigt order xx, yy, zz, yz, xz, xy, with engineering shears, from stresses under strains of about 1% with the atoms relaxed. The moduli are Hill's means for random grains.", "run_times": ["r²SCAN relaxation of the cell, 2 runs (14 atoms): 220 to 407 s each on 16 vCPUs (AMD EPYC, Intel Xeon).", "r²SCAN relaxation in a strained cell, 9 runs (14 atoms): 177 to 504 s each on 16 vCPUs (AMD EPYC, Intel Xeon).", "r²SCAN bands in the DFT code (14 atoms): 34 s on 16 vCPUs (AMD EPYC)."]}